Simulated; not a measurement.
{"step": "CHOH* → HCO* + H*", "face": "Ru(10-15)", "about": "Part of a network of reactions for the thermal atomic layer deposition of Ru on itself. The slab was cut from the crystal at rev-vdW-DF2's lattice (a = 2.711, c = 4.276 Å), and is 7.2 Å thick, with its lowest 50% of atoms held. It has narrow (0001) terraces, between steps of both close-packed sorts. In rev-vdW-DF2's tests of this slab with Cl, CO and an adatom, a finer k-mesh than the energies' moved an energy of adsorption by up to 0.01 eV (0.6%), a wider cell (where the site was the same) by 0.01 eV (0.6%), and more held layers by 0.13 eV (7.0%), where the percentages are of those energies' mean size.", "method": "Plane-wave PAW DFT in our DFT code. rev-vdW-DF2 made the structures and vibrations, from starts that learned potentials proposed, and r²SCAN+rVV10, optB88-vdW and RPBE are single points on those structures. optB88-vdW is close kin to rev-vdW-DF2, so their agreement shows little, and RPBE has no dispersion, so it binds large fragments too weakly. A star marks what is adsorbed. Each fragment is alone in its cell on a clean face, where a film that grows is crowded and rough. Energies are electronic, with no zero-point energy unless they say so. The slab is Ru80, with its lowest 40 atoms held, in a cell of 1.35 nm² by 22.5 Å, with a dipole correction. Its k-mesh is 2×2 shifted for structures and 3×3 for energies, which are extrapolated from a Gaussian smearing of 0.2 eV. Each energy had a search for lower electronic states. rev-vdW-DF2's also tested for a magnet, and the other methods have spin only where it found one. Wavenumbers are with the slab held still, so by the reduced mass the stretch of a bond to one of its atoms is too low, by up to about half where that atom is much the lighter. Reactants and products are each at their lowest found, and apart, from runs that aren't among those timed here. Atoms count as bonded within 1.22 times the sum of their covalent radii plus 0.1 Å, and hollows of different stacking aren't told apart.", "search": "The learned potential PET-MAD began 18 scans and 40 guesses with the bonds half made, and refined the lowest, which it also tried at 24 other places. Another learned potential climbed from 32 copies of the lowest tops. DFT tried 4 of the lowest paths, and a lower one may exist. Moves between sites and conformers are taken to be faster than the step. One calculator jumped between all these structures, which is the likely cause of any warning on its trajectory's energy.", "known_errors": ["Against 15 barriers of small molecules on Ru, Rh, Ir and NiAl, derived from measurements (three are those of functionals that match molecular beams, one of them RPBE), the mean absolute error was 0.41 eV (46% of the mean size) in rev-vdW-DF2, 0.50 (55%) in r²SCAN+rVV10, 0.35 (39%) in optB88-vdW and 0.16 (18%) in RPBE. On average rev-vdW-DF2 put the 7 from the gas 0.56 eV (77%) too low, the 5 splittings on the surface 0.29 eV (31%) too low and the 3 recombinations 0.28 eV (22%) too high. In rev-vdW-DF2, 29 differences between them of over 0.2 eV (0.87 on average) were 58% off, and 86% had the right sign. So rev-vdW-DF2 missed our pass mark (0.2 eV and 25%, with differences under 50% off and 85% right in sign). RPBE met it. Trends between faces are barely tested. No measured case had a halogen, a precursor or a large ligand, or was on Mo or a silicide.", "A random 162 steps were searched again on PET-MAD alone, about three times as hard and from another seed. In rev-vdW-DF2 its top was over 0.1 eV lower (about 14% of a typical barrier) in 24, and that much higher in 11. Only 10 of the lower ones were converged saddles that lead to the products, and those were at most 0.5 eV lower.", "As a test of the program alone, VASP made r²SCAN+rVV10 single points on the same structures for 1099 steps of smaller fragments without spin. Its barriers differed from our DFT code's by a mean 0.004 eV (0.6% of their mean size), and by at most 0.03."], "outcome": "The top is a saddle that was converged on DFT's forces, with a negative curvature along its mode. DFT relaxations from its two sides gave the structures before and after it. Those could stop at 0.05 eV/Å, so either may be a shelf and no true minimum.", "top_above_the_reactants_eV": {"rev-vdW-DF2": 0.62, "r²SCAN+rVV10": 0.67, "optB88-vdW": 0.67, "RPBE": 0.8, "range": "0.18 eV, 26% of their mean size (0.05 eV without RPBE)"}, "reaction_energy_eV": {"rev-vdW-DF2": -0.85, "r²SCAN+rVV10": -1.01, "optB88-vdW": -0.75, "RPBE": -0.5, "range": "0.51 eV, 66% of their mean size (0.26 eV without RPBE)", "signs": "agree"}, "rates": {"about": "By transition-state theory, at kT/h over the highest in free energy of the top and the two sides, with no tunnelling, diffusion or count of equivalent paths. Where two fragments meet, a constant is per site, and is to be multiplied by both coverages. The adsorbate's atoms vibrate harmonically on a rigid slab, with imaginary modes and those under 50 cm⁻¹ raised to that, which understates the entropy of what is loosely bound.", "°C": [200, 300, 400], "forward": {"rev-vdW-DF2_zero_point_change_to_the_top_eV": -0.21, "rev-vdW-DF2_prefactor_over_the_top_at_300_°C_per_s": "3.2e+12", "log10_rate_constant_per_s": {"rev-vdW-DF2": [8.2, 9.0, 9.6], "r²SCAN+rVV10": [7.6, 8.5, 9.2], "optB88-vdW": [7.6, 8.5, 9.1], "RPBE": [6.2, 7.4, 8.2], "range": [2.0, 1.6, 1.4], "range_without_RPBE": [0.6, 0.5, 0.5]}}, "backward": {"rev-vdW-DF2_zero_point_change_to_the_top_eV": -0.04, "rev-vdW-DF2_prefactor_over_the_top_at_300_°C_per_s": "1.8e+13", "log10_rate_constant_per_s": {"rev-vdW-DF2": [-2.1, 0.6, 2.6], "r²SCAN+rVV10": [-4.3, -1.2, 1.0], "optB88-vdW": [-1.6, 1.0, 2.9], "RPBE": [-0.3, 2.1, 3.9], "range": [4.0, 3.3, 2.9], "range_without_RPBE": [2.7, 2.2, 1.9]}}}, "in_rev-vdW-DF2": {"apart": {"CHOH*": "C to 2 Ru", "HCO*": "C to 3 Ru; H to 1 Ru; O to 2 Ru", "H*": "H to 2 Ru"}, "along_the_path": {"before": {"eV_against_the_top_on_the_structures_mesh": -0.62, "parting_O3–H4_Å": 0.99, "bonded": "C to 2 Ru"}, "top": {"eV_against_the_top_on_the_structures_mesh": 0.0, "parting_O3–H4_Å": 1.39, "bonded": "C to 2 Ru; O to 1 Ru"}, "after": {"eV_against_the_top_on_the_structures_mesh": -0.93, "parting_O3–H4_Å": 3.43, "bonded": "C to 1 Ru; O to 1 Ru; H to 3 Ru"}}, "at_the_top": {"bonds_to_the_slab_Å": {"C1–Ru(s)": [2.0, 2.11], "O3–Ru(s)": [2.21]}, "own_bonds_Å": {"C1–H2": 1.11, "C1–O3": 1.34}, "bader_charge_e": -0.49, "bader_charges_e": {"C1": 0.25, "H2": 0.07, "O3": -0.97, "H4": 0.16}, "work_function_eV": {"clean": 4.87, "with_it": 4.87}, "d_band_centre_of_the_bonded_atoms_when_clean_eV": -1.36, "largest_move_of_a_slab_atom_Å": 0.12, "wavenumbers_cm-1": "1307i 167 198 270 338 475 616 654 786 1137 1153 2890", "structure_Å": "C1 0.00 0.00 1.43; H2 0.46 0.19 2.42; O3 -0.94 -0.95 1.43; H4 -1.70 -0.83 0.27; Ru(s) 0.35 1.41 0.05; Ru(s) 0.72 -1.44 0.07"}}, "run_times": ["a search for a fragment's poses with the learned potential PET-MAD (84 atoms): 149 s on 16 vCPUs (AMD EPYC).", "a search for a step's saddles with the learned potential PET-MAD (84 atoms): 1,207 s on 16 vCPUs (Intel Xeon).", "rev-vdW-DF2 search for a saddle and its ends in our DFT code, with the learned potential PET-MAD choosing the steps, 2 runs (84 atoms): 1,501 to 3,185 s each on 16 vCPUs (Intel Xeon).", "rev-vdW-DF2 relaxation of a slab in our DFT code (80 atoms): 45 s on 16 vCPUs (AMD EPYC).", "rev-vdW-DF2 single point on a slab in our DFT code, with a search for lower electronic states, 3 runs (80 to 84 atoms): 29 to 593 s each on 16 vCPUs (AMD EPYC, Intel Xeon).", "r²SCAN+rVV10 single point on a slab in our DFT code, with a search for lower electronic states, 2 runs (80 to 84 atoms): 156 to 241 s each on 16 vCPUs (AMD EPYC).", "optB88-vdW single point on a slab in our DFT code, with a search for lower electronic states, 2 runs (80 to 84 atoms): 54 to 59 s each on 16 vCPUs (AMD EPYC).", "RPBE single point on a slab in our DFT code, with a search for lower electronic states, 2 runs (80 to 84 atoms): 37 to 180 s each on 16 vCPUs (AMD EPYC, Intel Xeon).", "searches for saddles and their ends with a learned potential, and not DFT (84 atoms): 26 s on one shared H100.", "rev-vdW-DF2 force constants of an adsorbate by finite differences in our DFT code (84 atoms): 433 s on 16 vCPUs (AMD EPYC)."]}